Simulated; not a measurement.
{"formula": "NiIBr4", "space_group": "C2/c", "property": "magnetic ground state among collinear orders", "method": {"name": "r²SCAN+U+rVV10 (U = 2.4 eV on Ni)", "program": "dft", "known_error": "On oxides and halides with a U in our tests, it told rightly whether a magnet has a net moment or is an antiferromagnet in 158 of 184, missed measured ordered moments by 0.3 μB on average, and gave an order to 10 of 11 that really have none. Its competing phases and elements may have used any of our builds. Put on one zero, their energies agreed within 0.13 meV per atom in nine of ten, but about one magnetic run in fifty ended in another state."}, "notes": ["The moments are spins alone, and a site's is that within a sphere whose radius is about 0.4 of its atom's shortest bond.", "A label such as Br1 counts that element's sites, in the structure's order.", "The values with spin–orbit coupling rest on a further run, with no atom moved and the spins started along c. All the others leave it out.", "The polarisation is averaged over about 0.1 eV."], "caution": "Some of these results are doubtful; see the notes after them.", "values": {"magnetic_order": "ferromagnetic", "kind_of_order_is_decided_in_this_method": true, "net_moment_μB_per_formula_unit": 1.0, "magnetisation_T": 0.063, "site_moments_μB": {"Ni": 1.52, "I": -0.23, "Br1": -0.07}, "spin_polarisation_at_fermi_level_percent": 91, "whole_band_gap_of_the_insulating_spin_eV": 1.59, "with_spin_orbit": {"sizes_of_spin_moments_μB": {"Ni": 1.53, "I": 0.19}, "net_spin_moment_μB_per_formula_unit": 1.15}, "without_it_on_the_same_k_points": {"sizes_of_spin_moments_μB": {"Ni": 1.52, "I": 0.23}, "net_spin_moment_μB_per_formula_unit": 1.0}, "list_of_orders": [{"order": "parallel spins", "energy_meV_per_magnetic_atom": 0}, {"order": "spins opposed in all of the Ni–Ni pairs at 3.59 Å and none at 7.32 Å", "energy_meV_per_magnetic_atom": 15.5}, {"order": "spins opposed in none of the Ni–Ni pairs at 3.59 Å and 1/4 at 7.32 Å", "energy_meV_per_magnetic_atom": 28}, {"order": "spins opposed in none of the Ni–Ni pairs at 3.59 Å and all at 7.32 Å", "energy_meV_per_magnetic_atom": 33}]}, "structure": {"cell": {"a": 8.466, "b": 15.598, "c": 6.468, "beta": 119.89}, "sites": [["Ni", "4e", 0, 0.0503, 0.25], ["I", "4e", 0, 0.6613, 0.25], ["Br", "8f", 0.1814, 0.1821, 0.2282], ["Br", "8f", 0.1975, 0.0535, 0.6908]], "relaxed_in": "r²SCAN+U+rVV10 (U = 2.4 eV on Ni)", "starting_structure": "a calculated one from the Alexandria database"}, "ground_state": {"method": "r²SCAN+U+rVV10", "program": "dft", "energy_above_hull_meV_per_atom": 115}, "notes_on_the_results": {"notes": ["By their coarse meshes of k-points, the list's energies can be several meV off.", "This is the lowest state found from 16 collinear starts. The list's distances and energies, per Ni, are from rougher runs with fewer k-points, on the structure relaxed from parallel spins. With the two compared states relaxed and with the full k-points, the best other state lies 15.8 meV per Ni higher. The list leaves out further states, from +34 up.", "The electrons with a U may settle in several states, and this is the lowest that a search found in this cell.", "It is a half-metal, with its gap in the minority spin. The polarisation's average reaches an edge of that gap, so the polarisation isn't a half-metal's 100% in the other spin, and the crystal may only be near one.", "The crystal comes out as a metal with its U, which suits insulators: a U favours moments, and an order of charges or orbitals that would open a gap can be missed.", "Spin–orbit coupling takes the ground state's density of states at the Fermi level from 0.31 to 0.41 per eV per atom."]}}